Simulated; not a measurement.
{"formula": "Sr7La", "space_group": "Fm-3m", "property": "Bader charges", "method": {"name": "r²SCAN, with Bader's analysis of the density", "program": "our DFT code", "known_error": "In our tests on over 100 crystals, our DFT code's and VASP's mean charges of an element differed by 0.01 e in the median, and by about 0.3 e at most, in perchlorates, where our DFT code's match a calculation with all the electrons."}, "notes": ["Sites are numbered by element in the order of the structure's list, and are given only where an element's atoms differ by 0.05 e or more.", "A Bader charge is not an oxidation state: in a salt it's usually smaller, and in an alloy it also counts how the atoms share the space.", "Our own script averages the atoms' charges, and gives any maximum of the density on a bond between two like atoms of a non-metal or metalloid to those atoms.", "Electrons between the atoms, as in an electride, count as an atom's unless the density has a maximum there.", "The remaining notes are on the crystal's structure and ground state.", "r²SCAN can give a metal moments that are too large, or that the real one lacks, and can choose the wrong order."], "values": {"mean_charges_e": {"Sr": 0.34, "La": -2.39}, "charges_of_unlike_sites_e": {"Sr1": -0.14, "Sr2": 0.42}, "mean_basin_volumes_Å3": {"Sr": 47.1, "La": 107.5}}, "structure": {"cell": {"a": 12.045}, "sites": [["Sr", "4a", 0, 0, 0], ["Sr", "24d", 0, 0.25, 0.25], ["La", "4b", 0.5, 0.5, 0.5]], "relaxed_in": "r²SCAN", "starting_structure": "a calculated one from the Alexandria database"}, "ground_state": {"method": "r²SCAN", "program": "our DFT code", "energy_above_hull_meV_per_atom": 63, "magnetic_order": "ferromagnetic"}, "run_times": {"this_property": ["Our DFT code, r²SCAN single point with Bader charges (8 atoms, 6×6×6 k-mesh, spin-polarised): 82 s on 4 vCPUs (AMD EPYC)."]}}